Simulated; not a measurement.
{"series": "NiI* → Ni* + I*, on the clean faces of conductors", "what_changes": "the face", "about": "These values are gathered from the members' own records, and the series may have further members that aren't given here. A pair of members is compared in the methods that have both. The methods disagree on it if two put it in opposite orders, each by more than any stated margin, and it's otherwise too close to tell if one is within that margin. Signs are counted likewise. A percentage is null where the mean size is within the margin. Agreement between methods doesn't show that they're right.", "quantities": [{"quantity": "the reaction's energy, in eV", "methods_and_checks": ["Plane-wave PAW DFT. rev-vdW-DF2 made the structures and vibrations, from starts that learned potentials proposed, and r²SCAN+rVV10, optB88-vdW and RPBE are single points on those structures. optB88-vdW is close kin to rev-vdW-DF2, so their agreement shows little, and RPBE has no dispersion, so it binds large fragments too weakly. A star marks what is adsorbed. Each fragment is alone in its cell on a clean face, where a film that grows is crowded and rough. Energies are electronic, with no zero-point energy unless they say so. Against 9 binding energies of H, O and small molecules on Ru, Rh and Ir, derived from measurements, the mean absolute error was 0.33 eV (29% of the mean size) in rev-vdW-DF2, 0.49 (43%) in r²SCAN+rVV10, 0.33 (29%) in optB88-vdW and 0.29 (25%) in RPBE. In rev-vdW-DF2, all of them were too strong. RPBE's error is mostly that of NH₃ and two alkanes, which it binds too weakly or not at all. In rev-vdW-DF2, 7 differences between them of over 0.2 eV (0.61 on average) were 25% off, and 100% had the right sign. So rev-vdW-DF2 missed our pass mark (0.2 eV and 25%, with differences under 50% off and 85% right in sign). Trends between faces are barely tested. No measured case had a halogen, a precursor or a large ligand, or was on Mo or a compound. In all 26 whole reactions that were checked against tabulated enthalpies (of metal halides, carbonyls and RuO₄), all four methods put the way from the gaseous precursor to the film too far uphill, by a mean 1.6 to 1.9 eV a molecule (47% to 57% of the mean size). Their spread doesn't show this error, and how it's shared among the steps is unknown."], "members": [{"member": "Ni(111)", "rev-vdW-DF2": 0.05, "r²SCAN+rVV10": 0.02, "optB88-vdW": 0.05, "RPBE": 0.05}, {"member": "NiAl(100)", "rev-vdW-DF2": 0.11, "r²SCAN+rVV10": 0.2, "optB88-vdW": 0.09, "RPBE": 0.09}, {"member": "NiAl(110)", "rev-vdW-DF2": 0.18, "r²SCAN+rVV10": 0.16, "optB88-vdW": 0.23, "RPBE": 0.25}, {"member": "NiSi(010)", "rev-vdW-DF2": 0.17, "r²SCAN+rVV10": 0.14, "optB88-vdW": 0.17, "RPBE": 0.21}, {"member": "NiSi(111)", "rev-vdW-DF2": 0.1, "r²SCAN+rVV10": 0.12, "optB88-vdW": 0.08, "RPBE": 0.07}, {"member": "NiSi₂(111)", "rev-vdW-DF2": 0.06, "r²SCAN+rVV10": 0.02, "optB88-vdW": 0.04, "RPBE": 0.03}, {"member": "Ni₂Al₃(10-11)", "rev-vdW-DF2": 0.26, "r²SCAN+rVV10": 0.4, "optB88-vdW": 0.24, "RPBE": 0.24}, {"member": "δ-Ni₂Si(100)", "rev-vdW-DF2": 0.21, "r²SCAN+rVV10": 0.28, "optB88-vdW": 0.15, "RPBE": 0.17}], "agreement": {"margin": 0.05, "all methods but RPBE": {"on_each_member's_sign": {"agree": 6, "disagree": 0, "too_close_to_tell": 2}, "on_each_pair's_order": {"agree": 13, "disagree": 2, "too_close_to_tell": 13}}, "all methods": {"on_each_member's_sign": {"agree": 6, "disagree": 0, "too_close_to_tell": 2}, "on_each_pair's_order": {"agree": 12, "disagree": 2, "too_close_to_tell": 14}}, "r²SCAN+rVV10 against rev-vdW-DF2": {"on_each_member's_sign": {"agree": 6, "disagree": 0, "too_close_to_tell": 2}, "on_each_pair's_order": {"agree": 15, "disagree": 1, "too_close_to_tell": 12}, "mean_difference": 0.025, "mean_absolute_difference_as_percent_of_the_mean_size": 38.6, "mean_absolute_difference_in_changes_between_members_as_percent_of_their_mean_size": 87.3}, "optB88-vdW against rev-vdW-DF2": {"on_each_member's_sign": {"agree": 6, "disagree": 0, "too_close_to_tell": 2}, "on_each_pair's_order": {"agree": 17, "disagree": 0, "too_close_to_tell": 11}, "mean_difference": -0.0112, "mean_absolute_difference_as_percent_of_the_mean_size": 16.7, "mean_absolute_difference_in_changes_between_members_as_percent_of_their_mean_size": 36.9}, "RPBE against rev-vdW-DF2": {"on_each_member's_sign": {"agree": 6, "disagree": 0, "too_close_to_tell": 2}, "on_each_pair's_order": {"agree": 16, "disagree": 0, "too_close_to_tell": 12}, "mean_difference": -0.00375, "mean_absolute_difference_as_percent_of_the_mean_size": 21.9, "mean_absolute_difference_in_changes_between_members_as_percent_of_their_mean_size": 48.0}}}, {"quantity": "the barrier, as the rise from the reactants to the highest of them, the top and the products, in eV", "methods_and_checks": ["Plane-wave PAW DFT. rev-vdW-DF2 made the structures and vibrations, from starts that learned potentials proposed, and r²SCAN+rVV10, optB88-vdW and RPBE are single points on those structures. optB88-vdW is close kin to rev-vdW-DF2, so their agreement shows little, and RPBE has no dispersion, so it binds large fragments too weakly. A star marks what is adsorbed. Each fragment is alone in its cell on a clean face, where a film that grows is crowded and rough. Energies are electronic, with no zero-point energy unless they say so. Against 15 barriers of small molecules on Ru, Rh, Ir and NiAl, derived from measurements (three are those of functionals that match molecular beams, one of them RPBE), the mean absolute error was 0.41 eV (46% of the mean size) in rev-vdW-DF2, 0.50 (55%) in r²SCAN+rVV10, 0.35 (39%) in optB88-vdW and 0.16 (18%) in RPBE. On average rev-vdW-DF2 put the 7 from the gas 0.56 eV (77%) too low, the 5 splittings on the surface 0.29 eV (31%) too low and the 3 recombinations 0.28 eV (22%) too high. In rev-vdW-DF2, 29 differences between them of over 0.2 eV (0.87 on average) were 58% off, and 86% had the right sign. So rev-vdW-DF2 missed our pass mark (0.2 eV and 25%, with differences under 50% off and 85% right in sign). RPBE met it. Trends between faces are barely tested. No measured case had a halogen, a precursor or a large ligand, or was on Mo or a silicide. In all 26 whole reactions that were checked against tabulated enthalpies (of metal halides, carbonyls and RuO₄), all four methods put the way from the gaseous precursor to the film too far uphill, by a mean 1.6 to 1.9 eV a molecule (47% to 57% of the mean size). Their spread doesn't show this error, and how it's shared among the steps is unknown."], "members": [{"member": "Ni(111)", "rev-vdW-DF2": 0.14, "r²SCAN+rVV10": 0.13, "optB88-vdW": 0.14, "RPBE": 0.16}, {"member": "NiAl(100)", "rev-vdW-DF2": 0.29, "r²SCAN+rVV10": 0.39, "optB88-vdW": 0.26, "RPBE": 0.28}, {"member": "NiAl(110)", "rev-vdW-DF2": 0.41, "r²SCAN+rVV10": 0.47, "optB88-vdW": 0.43, "RPBE": 0.44}, {"member": "NiSi(010)", "rev-vdW-DF2": 0.29, "r²SCAN+rVV10": 0.27, "optB88-vdW": 0.26, "RPBE": 0.25}, {"member": "NiSi(111)", "rev-vdW-DF2": 0.42, "r²SCAN+rVV10": 0.49, "optB88-vdW": 0.43, "RPBE": 0.46}, {"member": "NiSi₂(111)", "rev-vdW-DF2": 0.46, "r²SCAN+rVV10": 0.59, "optB88-vdW": 0.44, "RPBE": 0.5}, {"member": "Ni₂Al₃(10-11)", "rev-vdW-DF2": 0.4, "r²SCAN+rVV10": 0.55, "optB88-vdW": 0.37, "RPBE": 0.42}, {"member": "δ-Ni₂Si(100)", "note": "In DFT a rough band between a minimum of the reactants and one of the products showed no saddle above both, so the top is the highest minimum on it.", "rev-vdW-DF2": 0.67, "r²SCAN+rVV10": 0.74, "optB88-vdW": 0.69, "RPBE": 0.67}], "agreement": {"margin": 0.05, "all methods but RPBE": {"on_each_member's_sign": {"agree": 8, "disagree": 0}, "on_each_pair's_order": {"agree": 21, "disagree": 2, "too_close_to_tell": 5}}, "all methods": {"on_each_member's_sign": {"agree": 8, "disagree": 0}, "on_each_pair's_order": {"agree": 21, "disagree": 2, "too_close_to_tell": 5}}, "r²SCAN+rVV10 against rev-vdW-DF2": {"on_each_member's_sign": {"agree": 8, "disagree": 0}, "on_each_pair's_order": {"agree": 21, "disagree": 0, "too_close_to_tell": 7}, "mean_difference": 0.0688, "mean_absolute_difference_as_percent_of_the_mean_size": 19.8, "mean_absolute_difference_in_changes_between_members_as_percent_of_their_mean_size": 40.5}, "optB88-vdW against rev-vdW-DF2": {"on_each_member's_sign": {"agree": 8, "disagree": 0}, "on_each_pair's_order": {"agree": 22, "disagree": 0, "too_close_to_tell": 6}, "mean_difference": -0.0075, "mean_absolute_difference_as_percent_of_the_mean_size": 5.2, "mean_absolute_difference_in_changes_between_members_as_percent_of_their_mean_size": 14.9}, "RPBE against rev-vdW-DF2": {"on_each_member's_sign": {"agree": 8, "disagree": 0}, "on_each_pair's_order": {"agree": 22, "disagree": 0, "too_close_to_tell": 6}, "mean_difference": 0.0125, "mean_absolute_difference_as_percent_of_the_mean_size": 6.5, "mean_absolute_difference_in_changes_between_members_as_percent_of_their_mean_size": 18.1}}}]}